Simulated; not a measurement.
{"series": "Monolayers with Pb on the site of a cation", "what_changes": "the host", "about": "These values are gathered from the members' own records, and the series may have further members that aren't given here. A pair of members is compared in the methods that have both. The methods disagree on it if two put it in opposite orders, each by more than any stated margin, and it's otherwise too close to tell if one is within that margin. Signs are counted likewise. A percentage is null where the mean size is within the margin. Agreement between methods doesn't show that they're right.", "quantities": [{"quantity": "the neutral defect's formation energy, with every element from its own phase, in eV", "methods_and_checks": ["Plane-wave DFT, of single defects or pairs in free-standing monolayers, in cells of 72 to 252 sites at Γ, with no spin–orbit coupling. Each charge's lowest shape and spin was searched for, and charged cells are corrected to a lone defect. HSE06, r²SCAN+rVV10 and rev-vdW-DF2 are relaxed on their own lattices. The screened hybrid, whose exact exchange follows the sheet's screening, is a single point on HSE06's structure. X_Y is X on a site of Y, v a vacancy, ad an adatom and i an interstitial. The levels missed their lab check, by about 15% of the gap against 12 that were measured on substrates, and ordered those no better than chance. HSE06's type of doping was right in 24 of 26 cases. No formation energy was checked against a measurement."], "members": [{"member": "Pb_Mo in MoS₂", "note": "At the charge 0 the same atoms were 0.2 eV lower as another defect, in HSE06, which isn't counted.", "HSE06": 7.33, "r²SCAN+rVV10": 6.75, "rev-vdW-DF2": 6.78}, {"member": "Pb_W in WS₂", "note": "At the charge 0 the same atoms were 0.6 eV lower as another defect, in HSE06, which isn't counted.", "HSE06": 7.41, "r²SCAN+rVV10": 6.85, "rev-vdW-DF2": 6.8}, {"member": "Pb_W in WSe₂", "HSE06": 5.75, "r²SCAN+rVV10": 5.2, "rev-vdW-DF2": 5.15}, {"member": "Pb_Mo in MoSe₂", "HSE06": 5.86, "r²SCAN+rVV10": 5.33, "rev-vdW-DF2": 5.33}, {"member": "Pb_Mo in MoTe₂", "note": "At the charge 0, r²SCAN+rVV10 has another shape or spin than HSE06, and rev-vdW-DF2 starts from that.", "HSE06": 4.01, "r²SCAN+rVV10": 3.64, "rev-vdW-DF2": 3.69}, {"member": "Pb_B in h-BN", "note": "The defect bends or strains the whole cell, so its energies depend on the cell's size, and a substrate would change them.", "HSE06": 7.22, "r²SCAN+rVV10": 6.83, "rev-vdW-DF2": 6.66}, {"member": "Pb_In in InSe", "HSE06": 1.45, "r²SCAN+rVV10": 1.46, "rev-vdW-DF2": 1.19}, {"member": "Pb_Hf in HfS₂", "HSE06": 5.94, "r²SCAN+rVV10": 5.78, "rev-vdW-DF2": 5.5}, {"member": "Pb_Pt in PtSe₂", "note": "Its reservoir is a metal that HSE06 suits poorly. The defect overlaps its images, so this value depends on the cell's size. In r²SCAN+rVV10 it moves by +0.16 eV from Γ to the zone's boundary.", "HSE06": 1.11, "r²SCAN+rVV10": 0.62, "rev-vdW-DF2": 0.66}, {"member": "Pb_Sn in SnS₂", "HSE06": 1.47, "r²SCAN+rVV10": 1.41, "rev-vdW-DF2": 1.34}, {"member": "Pb_Sn in SnSe₂", "HSE06": 1.15, "r²SCAN+rVV10": 1.08, "rev-vdW-DF2": 1.04}, {"member": "Pb_Ga in GaSe", "HSE06": 1.97, "r²SCAN+rVV10": 1.91, "rev-vdW-DF2": 1.71}, {"member": "Pb_Ga in GaS", "HSE06": 2.39, "r²SCAN+rVV10": 2.31, "rev-vdW-DF2": 2.11}, {"member": "Pb_Ga in GaTe", "HSE06": 1.46, "r²SCAN+rVV10": 1.4, "rev-vdW-DF2": 1.26}, {"member": "Pb_Sn in SnO", "HSE06": 0.14, "r²SCAN+rVV10": 0.15, "rev-vdW-DF2": 0.28}, {"member": "Pb_Sn in SnS", "HSE06": -0.24, "r²SCAN+rVV10": -0.25, "rev-vdW-DF2": -0.06}, {"member": "Pb_Sn in SnSe", "HSE06": -0.31, "r²SCAN+rVV10": -0.31, "rev-vdW-DF2": -0.12}, {"member": "Pb_Ge in GeS", "HSE06": -0.52, "r²SCAN+rVV10": -0.59, "rev-vdW-DF2": -0.36}, {"member": "Pb_Ge in GeSe", "HSE06": -0.63, "r²SCAN+rVV10": -0.69, "rev-vdW-DF2": -0.42}], "agreement": {"margin": 0.1, "all methods": {"on_each_member's_sign": {"agree": 18, "disagree": 0, "too_close_to_tell": 1}, "on_each_pair's_order": {"agree": 161, "disagree": 0, "too_close_to_tell": 10}}, "r²SCAN+rVV10 against HSE06": {"on_each_member's_sign": {"agree": 19, "disagree": 0}, "on_each_pair's_order": {"agree": 161, "disagree": 0, "too_close_to_tell": 10}, "mean_difference": -0.215, "mean_absolute_difference_as_percent_of_the_mean_size": 7.3, "mean_absolute_difference_in_changes_between_members_as_percent_of_their_mean_size": 7.6}, "rev-vdW-DF2 against HSE06": {"on_each_member's_sign": {"agree": 18, "disagree": 0, "too_close_to_tell": 1}, "on_each_pair's_order": {"agree": 163, "disagree": 0, "too_close_to_tell": 8}, "mean_difference": -0.233, "mean_absolute_difference_as_percent_of_the_mean_size": 11.0, "mean_absolute_difference_in_changes_between_members_as_percent_of_their_mean_size": 10.3}}}, {"quantity": "the (+1/0) level, in eV above the middle of each method's own gap", "methods_and_checks": ["Plane-wave DFT, of single defects or pairs in free-standing monolayers, in cells of 72 to 252 sites at Γ, with no spin–orbit coupling. Each charge's lowest shape and spin was searched for, and charged cells are corrected to a lone defect. HSE06, r²SCAN+rVV10 and rev-vdW-DF2 are relaxed on their own lattices. The screened hybrid, whose exact exchange follows the sheet's screening, is a single point on HSE06's structure. X_Y is X on a site of Y, v a vacancy, ad an adatom and i an interstitial. The levels missed their lab check, by about 15% of the gap against 12 that were measured on substrates, and ordered those no better than chance. HSE06's type of doping was right in 24 of 26 cases. No formation energy was checked against a measurement."], "members": [{"member": "Pb_Mo in MoS₂", "note": "HSE06's gap is 2.22 eV. At the charge 0 the same atoms were 0.2 eV lower as another defect, in HSE06, which isn't counted.", "HSE06": -0.69, "screened hybrid": -0.66, "r²SCAN+rVV10": -0.71, "rev-vdW-DF2": -0.78}, {"member": "Pb_W in WS₂", "note": "HSE06's gap is 2.36 eV. At the charge 0 the same atoms were 0.6 eV lower as another defect, in HSE06, which isn't counted.", "HSE06": -0.84, "screened hybrid": -0.81, "r²SCAN+rVV10": -0.83, "rev-vdW-DF2": -0.91}, {"member": "Pb_W in WSe₂", "note": "HSE06's gap is 2.08 eV. At the charge +1, r²SCAN+rVV10 has another shape or spin than HSE06, and rev-vdW-DF2 starts from that.", "HSE06": -0.79, "screened hybrid": -0.77, "r²SCAN+rVV10": -0.8, "rev-vdW-DF2": -0.83}, {"member": "Pb_Mo in MoSe₂", "note": "HSE06's gap is 1.98 eV.", "HSE06": -0.64, "screened hybrid": -0.62, "r²SCAN+rVV10": -0.66, "rev-vdW-DF2": -0.77}, {"member": "Pb_Mo in MoTe₂", "note": "HSE06's gap is 1.57 eV. At the charge 0, r²SCAN+rVV10 has another shape or spin than HSE06, and rev-vdW-DF2 starts from that.", "HSE06": -0.54, "screened hybrid": -0.49, "r²SCAN+rVV10": -0.54, "rev-vdW-DF2": -0.62}, {"member": "Pb_B in h-BN", "note": "HSE06's gap is 5.67 eV.", "HSE06": -2.82, "screened hybrid": -2.7, "r²SCAN+rVV10": -2.92, "rev-vdW-DF2": -2.57}, {"member": "Pb_In in InSe", "note": "HSE06's gap is 2.27 eV.", "HSE06": 0.12, "screened hybrid": 0.09, "r²SCAN+rVV10": 0.01, "rev-vdW-DF2": 0.05}, {"member": "Pb_Hf in HfS₂", "note": "No such level was found in or near the gap, though a (+2/0) level was."}, {"member": "Pb_Pt in PtSe₂", "note": "No such level was found in or near the gap."}, {"member": "Pb_Sn in SnS₂", "note": "HSE06's gap is 2.52 eV. In HSE06 and the screened hybrid the perfect sheet's own level for trapped holes is deeper than this one or within 0.2 eV of it, so in this step the defect holds them little better, if at all. At the charge +1 the carrier is lower when spread over the cell in r²SCAN+rVV10, where a higher state that holds it is counted. In HSE06 the charge +1 is never the lowest (negative U).", "HSE06": -1.39, "screened hybrid": -1.57, "r²SCAN+rVV10": -1.66, "rev-vdW-DF2": -1.24}, {"member": "Pb_Sn in SnSe₂", "note": "HSE06's gap is 1.52 eV. In HSE06 and the screened hybrid the perfect sheet's own level for trapped holes is deeper than this one or within 0.2 eV of it, so in this step the defect holds them little better, if at all. At the charge +1 the carrier is lower when spread over the cell in r²SCAN+rVV10, where a higher state that holds it is counted.", "HSE06": -0.77, "screened hybrid": -0.96, "r²SCAN+rVV10": -1.04, "rev-vdW-DF2": -0.65}, {"member": "Pb_Ga in GaSe", "note": "HSE06's gap is 2.85 eV.", "HSE06": 0.02, "screened hybrid": -0.03, "r²SCAN+rVV10": -0.11, "rev-vdW-DF2": -0.01}, {"member": "Pb_Ga in GaS", "note": "HSE06's gap is 3.24 eV.", "HSE06": 0.11, "screened hybrid": 0.07, "r²SCAN+rVV10": 0.0, "rev-vdW-DF2": -0.07}, {"member": "Pb_Ga in GaTe", "note": "HSE06's gap is 2.17 eV.", "HSE06": -0.07, "screened hybrid": -0.1, "r²SCAN+rVV10": -0.12, "rev-vdW-DF2": -0.14}, {"member": "Pb_Sn in SnO", "note": "HSE06's gap is 3.99 eV. In HSE06 and the screened hybrid the perfect sheet's own level for trapped holes is deeper than this one or within 0.2 eV of it, so in this step the defect holds them little better, if at all.", "HSE06": -1.99, "screened hybrid": -2.01, "r²SCAN+rVV10": -2.01}, {"member": "Pb_Sn in SnS", "note": "HSE06's gap is 2.23 eV. The defect overlaps its images, so this value depends on the cell's size. In HSE06 and the screened hybrid the perfect sheet's own level for trapped holes is deeper than this one or within 0.2 eV of it, so in this step the defect holds them little better, if at all. In HSE06 the charge +1 is never the lowest (negative U).", "HSE06": -1.29, "screened hybrid": -1.35}, {"member": "Pb_Sn in SnSe", "note": "No such level was found in or near the gap."}, {"member": "Pb_Ge in GeS", "note": "No such level was found in or near the gap."}, {"member": "Pb_Ge in GeSe", "note": "No such level was found in or near the gap."}], "agreement": {"margin": 0.1, "all methods": {"on_each_member's_sign": {"agree": 10, "disagree": 0, "too_close_to_tell": 4}, "on_each_pair's_order": {"agree": 75, "disagree": 4, "too_close_to_tell": 12}}, "screened hybrid against HSE06": {"on_each_member's_sign": {"agree": 10, "disagree": 0, "too_close_to_tell": 4}, "on_each_pair's_order": {"agree": 79, "disagree": 0, "too_close_to_tell": 12}, "mean_difference": -0.0236, "mean_absolute_difference_as_percent_of_the_mean_size": 7.2, "mean_absolute_difference_in_changes_between_members_as_percent_of_their_mean_size": 9.9}, "r²SCAN+rVV10 against HSE06": {"on_each_member's_sign": {"agree": 9, "disagree": 0, "too_close_to_tell": 4}, "on_each_pair's_order": {"agree": 67, "disagree": 0, "too_close_to_tell": 11}, "mean_difference": -0.0846, "mean_absolute_difference_as_percent_of_the_mean_size": 10.4, "mean_absolute_difference_in_changes_between_members_as_percent_of_their_mean_size": 11.0}, "rev-vdW-DF2 against HSE06": {"on_each_member's_sign": {"agree": 8, "disagree": 0, "too_close_to_tell": 4}, "on_each_pair's_order": {"agree": 51, "disagree": 1, "too_close_to_tell": 14}, "mean_difference": -0.02, "mean_absolute_difference_as_percent_of_the_mean_size": 14.5, "mean_absolute_difference_in_changes_between_members_as_percent_of_their_mean_size": 16.1}}}, {"quantity": "the (0/-1) level, in eV above the middle of each method's own gap", "methods_and_checks": ["Plane-wave DFT, of single defects or pairs in free-standing monolayers, in cells of 72 to 252 sites at Γ, with no spin–orbit coupling. Each charge's lowest shape and spin was searched for, and charged cells are corrected to a lone defect. HSE06, r²SCAN+rVV10 and rev-vdW-DF2 are relaxed on their own lattices. The screened hybrid, whose exact exchange follows the sheet's screening, is a single point on HSE06's structure. X_Y is X on a site of Y, v a vacancy, ad an adatom and i an interstitial. The levels missed their lab check, by about 15% of the gap against 12 that were measured on substrates, and ordered those no better than chance. HSE06's type of doping was right in 24 of 26 cases. No formation energy was checked against a measurement."], "members": [{"member": "Pb_Mo in MoS₂", "note": "HSE06's gap is 2.22 eV. At the charge 0 the same atoms were 0.2 eV lower as another defect, in HSE06, which isn't counted.", "HSE06": 0.14, "screened hybrid": 0.17, "r²SCAN+rVV10": 0.13, "rev-vdW-DF2": 0.07}, {"member": "Pb_W in WS₂", "note": "HSE06's gap is 2.36 eV. At the charge 0 the same atoms were 0.6 eV lower as another defect, in HSE06, which isn't counted.", "HSE06": 0.07, "screened hybrid": 0.09, "r²SCAN+rVV10": 0.08, "rev-vdW-DF2": 0.02}, {"member": "Pb_W in WSe₂", "note": "HSE06's gap is 2.08 eV.", "HSE06": 0.03, "screened hybrid": 0.06, "r²SCAN+rVV10": 0.07, "rev-vdW-DF2": 0.03}, {"member": "Pb_Mo in MoSe₂", "note": "HSE06's gap is 1.98 eV.", "HSE06": 0.06, "screened hybrid": 0.11, "r²SCAN+rVV10": 0.11, "rev-vdW-DF2": 0.06}, {"member": "Pb_Mo in MoTe₂", "note": "HSE06's gap is 1.57 eV. At the charge 0, r²SCAN+rVV10 has another shape or spin than HSE06, and rev-vdW-DF2 starts from that.", "HSE06": -0.04, "screened hybrid": 0.03, "r²SCAN+rVV10": 0.05, "rev-vdW-DF2": 0.08}, {"member": "Pb_B in h-BN", "note": "HSE06's gap is 5.67 eV.", "HSE06": -0.77, "screened hybrid": -0.56, "r²SCAN+rVV10": -0.91, "rev-vdW-DF2": -0.67}, {"member": "Pb_In in InSe", "note": "HSE06's gap is 2.27 eV.", "HSE06": 0.66, "screened hybrid": 0.68, "r²SCAN+rVV10": 0.65, "rev-vdW-DF2": 0.64}, {"member": "Pb_Hf in HfS₂", "note": "HSE06's gap is 2.18 eV.", "HSE06": 0.05, "screened hybrid": -0.01, "r²SCAN+rVV10": -0.01, "rev-vdW-DF2": -0.13}, {"member": "Pb_Pt in PtSe₂", "note": "HSE06's gap is 1.98 eV.", "HSE06": 0.95, "screened hybrid": 0.97, "r²SCAN+rVV10": 0.91, "rev-vdW-DF2": 0.84}, {"member": "Pb_Sn in SnS₂", "note": "HSE06's gap is 2.52 eV.", "HSE06": 0.84, "screened hybrid": 0.82, "r²SCAN+rVV10": 0.75, "rev-vdW-DF2": 0.66}, {"member": "Pb_Sn in SnSe₂", "note": "HSE06's gap is 1.52 eV.", "HSE06": 0.54, "screened hybrid": 0.54, "r²SCAN+rVV10": 0.48, "rev-vdW-DF2": 0.38}, {"member": "Pb_Ga in GaSe", "note": "HSE06's gap is 2.85 eV. At the charge -1, r²SCAN+rVV10 has another shape or spin than HSE06, and rev-vdW-DF2 starts from that.", "HSE06": 0.6, "screened hybrid": 0.62, "r²SCAN+rVV10": 0.56, "rev-vdW-DF2": 0.62}, {"member": "Pb_Ga in GaS", "note": "HSE06's gap is 3.24 eV.", "HSE06": 0.63, "screened hybrid": 0.66, "r²SCAN+rVV10": 0.68, "rev-vdW-DF2": 0.5}, {"member": "Pb_Ga in GaTe", "note": "HSE06's gap is 2.17 eV.", "HSE06": 0.53, "screened hybrid": 0.58, "r²SCAN+rVV10": 0.53, "rev-vdW-DF2": 0.47}, {"member": "Pb_Sn in SnO", "note": "HSE06's gap is 3.99 eV. In HSE06 the perfect sheet's own level for trapped electrons is deeper than this one or within 0.2 eV of it, so in this step the defect holds them little better, if at all. At the charge -1, r²SCAN+rVV10 has another shape or spin than HSE06, and rev-vdW-DF2 starts from that.", "HSE06": 1.53, "screened hybrid": 1.58, "r²SCAN+rVV10": 1.51, "rev-vdW-DF2": 1.53}, {"member": "Pb_Sn in SnS", "note": "No such level was found in or near the gap."}, {"member": "Pb_Sn in SnSe", "note": "No such level was found in or near the gap."}, {"member": "Pb_Ge in GeS", "note": "HSE06's gap is 2.46 eV. In HSE06 and the screened hybrid the perfect sheet's own level for trapped electrons is deeper than this one or within 0.2 eV of it, so in this step the defect holds them little better, if at all.", "HSE06": 1.42, "screened hybrid": 1.47}, {"member": "Pb_Ge in GeSe", "note": "No such level was found in or near the gap."}], "agreement": {"margin": 0.1, "all methods": {"on_each_member's_sign": {"agree": 10, "disagree": 0, "too_close_to_tell": 6}, "on_each_pair's_order": {"agree": 93, "disagree": 1, "too_close_to_tell": 26}}, "screened hybrid against HSE06": {"on_each_member's_sign": {"agree": 11, "disagree": 0, "too_close_to_tell": 5}, "on_each_pair's_order": {"agree": 98, "disagree": 0, "too_close_to_tell": 22}, "mean_difference": 0.0356, "mean_absolute_difference_as_percent_of_the_mean_size": 8.2, "mean_absolute_difference_in_changes_between_members_as_percent_of_their_mean_size": 8.1}, "r²SCAN+rVV10 against HSE06": {"on_each_member's_sign": {"agree": 10, "disagree": 0, "too_close_to_tell": 5}, "on_each_pair's_order": {"agree": 80, "disagree": 0, "too_close_to_tell": 25}, "mean_difference": -0.0153, "mean_absolute_difference_as_percent_of_the_mean_size": 9.5, "mean_absolute_difference_in_changes_between_members_as_percent_of_their_mean_size": 11.5}, "rev-vdW-DF2 against HSE06": {"on_each_member's_sign": {"agree": 9, "disagree": 0, "too_close_to_tell": 6}, "on_each_pair's_order": {"agree": 80, "disagree": 0, "too_close_to_tell": 25}, "mean_difference": -0.048, "mean_absolute_difference_as_percent_of_the_mean_size": 16.1, "mean_absolute_difference_in_changes_between_members_as_percent_of_their_mean_size": 18.0}}}]}